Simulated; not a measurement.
{"formula": "Ta2Pt3Se8", "space_group": "Pbam", "property": "point defect", "of": {"defect": "Eu on Pt's site", "site": ["Pt", "2a", 0, 0, 0]}, "method": {"name": "r²SCAN supercell at one k-point, searched from several starting structures in PBEsol, corrected for its size, and set against HSE06's band edges", "program": "VASP 6.6.1, with our DFT code for the band edges and the permittivity, and pydefect 0.10.1 for the correction", "known_error": "Levels of a 4f shell weren't checked against measurement, but in r²SCAN Eu's lay 1.1 and 2.9 eV nearer the valence band, in two crystals, than an empirical model of spectra puts them; formation energies were 0.5 eV off for Schottky and Frenkel pairs, nearly all in halides, and a like calculation of neutral oxygen vacancies was 0.8 eV off."}, "notes": ["Where Eu has a partly filled d or f shell, its levels are less sure, since r²SCAN misplaces such a shell. Spin–orbit coupling is left out, though it is strong in the f shell of Eu.", "Each charge's spin was set by Hund's rule. Only the nearest neighbours are listed, so longer bonds may be left out."], "caution": "Some of these results are doubtful; see the notes after them.", "structure": {"cell": {"a": 11.07, "b": 15.297, "c": 3.587}, "sites": [["Pt", "2a", 0, 0, 0], ["Pt", "4g", 0.1441, 0.2778, 0], ["Ta", "4h", 0.2006, 0.8749, 0.5], ["Se", "4g", 0.0308, 0.8418, 0], ["Se", "4g", 0.2216, 0.9996, 0], ["Se", "4h", 0.0667, 0.3747, 0.5], ["Se", "4h", 0.2347, 0.7085, 0.5]], "relaxed_in": "r²SCAN", "starting_structure": "a calculated one from the Materials Project"}, "values": {"host_band_gap_eV": 1.17, "stable_charges": [1, 0], "transition_levels": [{"charges": "+1/0", "above_valence_band_eV": 0.71, "below_conduction_band_eV": 0.46}], "formation_energy_with_fermi_level_at_valence_band_top_eV": {"+1": 1.18, "0": 1.89}, "formation_energy_with_fermi_level_in_mid_gap_eV": 1.76, "growth_for_these_energies": {"favours_the_defect": "most", "chemical_potentials_from_elements_at_0_K_eV": {"Eu": -4.36, "Pt": -0.9}, "in_equilibrium_with": ["solid Eu₃Se₄ (structure by analogy)", "solid TaSe₂ from the Materials Project"]}, "unpaired_electrons": {"+1": 6, "0": 7}, "capture_of_a_carrier": {"charge_before": 0, "captures": "hole", "zero_phonon_line_eV": 0.71, "relaxation_energy_eV": 0.07, "mean_phonon_energy_meV": null, "huang_rhys_factor": null, "classical_barrier_to_nonradiative_capture_eV": null, "emission_peak_if_radiative_eV": 0.64, "emission_width_at_300_K_eV": 0.15}}, "ground_state": {"method": "r²SCAN", "program": "our DFT code", "energy_above_hull_meV_per_atom": 0, "magnetic_order": "none"}, "notes_on_the_results": {"notes": ["Charges from +1 to −1 were calculated, in a supercell of 78 atoms whose images lie 10.8 Å apart. There, at one mean-value k-point, away from Γ, VASP relaxed eight defect structures with PBEsol, and then, with r²SCAN, the best at each charge that the defect held. A relaxation stops, often at its first step in the second functional, once it is predicted to gain under 4 meV more in the first or 8 meV in the second, and that gain is counted. One that runs out of steps may have up to 50 meV left. The size correction (after Kumagai and Oba) uses a static permittivity of 11.7 to 18.6 by axis. Of two sites it is on the one that is lowest at a charge of +1, by 0.58 eV in PBEsol. Its other charges were started only there, and on another site its levels may differ.", "Aligned by the mean electrostatic potential, HSE06's valence-band top lies 0.25 eV below r²SCAN's, and its conduction-band bottom 0.06 eV above r²SCAN's, whose gap is 0.86 eV with the supercell's settings. These values leave out spin–orbit coupling, which narrows the ground state's gap by 0.05 eV. Unless it is said below, a deep level stays put while those edges move, so its depth changes by that edge's shift.", "At a charge of +1, with six unpaired electrons and 92% of the atoms' spin on one Eu, it has 4 Se at 2.80 Å and 2 Pt at 3.36 Å, where Pt had 4 Se at 2.45 Å. At a charge of 0, with seven unpaired electrons and 96% of the atoms' spin on one Eu, it has 4 Se at 2.80 to 2.86 Å and 2 Pt at 3.40 Å, where Pt had 4 Se at 2.45 Å and 2 Pt at 3.59 Å.", "At a charge of 0 the defect can capture a hole from the valence-band top, which frees 0.71 eV. The atoms then move, by 1.9 amu^½ Å in mass-weighted distance, and give 0.07 eV to phonons, so the emission peaks at 0.64 eV. Of that relaxation, 0.03 eV is the correction for the cell's size, mostly for the ions' polarisation beyond it. The motion and its forces are only those within the cell. They relax too little within the cell for the phonons' energy to be told from noise, but by a classical estimate the band is 0.15 eV wide at half its height at 300 K. As it came, that energy is 19 meV, for a Huang–Rhys factor of 3.9, which is only for information. The two states' parabolas cross 1.4 eV up, which is the classical barrier to capture without light. Any error in HSE06's gap passes into these energies. This isn't the light of a transition within Eu's own d or f shells, which wasn't calculated. With so little relaxation the barrier can't be told from noise either. In our tests in GaN, this method's emission peaks were 0.15 to 0.9 eV too low.", "The supercell's shape and volume were held, and the strain around this Eu reaches its images, so the formation energies may be too high or too low.", "The remaining notes are on the crystal's structure and ground state.", "At its size, the gap in r²SCAN is typically 20 to 40% too narrow, by our tests, and can be under half the real one."]}, "run_times": {"this_property": ["Our DFT code, r²SCAN single point (26 atoms, 20 k-points): 24 s on 4 vCPUs (AMD EPYC).", "Our DFT code, HSE06 single point with band energies (26 atoms, 24 k-points, bands at 2 k-points): 5.2 min on 32 vCPUs (AMD EPYC).", "Our DFT code, HSE06 single point (26 atoms, 24 k-points): 4.2 min on 32 vCPUs (AMD EPYC).", "Our DFT code, r²SCAN single point with band energies (26 atoms, 32 k-points, bands at 4 k-points): 42 s on 4 vCPUs (AMD EPYC).", "Our DFT code, r²SCAN DFPT Γ-point phonons, permittivity and Born charges with their ground state (26 atoms, 40 k-points, further k-points of its own for the field's response): 15 s on one H100 GPU.", "pydefect, finite-size charge corrections, 10 runs: 2 to 3 s each on 4 vCPUs (Intel Xeon), summing to 22 s.", "Its runs, timed or not, include those on the perfect crystal, and any on an element, but not those behind its hull of competing phases."]}}